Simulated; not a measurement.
{"formula": "AlAs", "space_group": "F-43m", "property": "a dopant's or impurity's charge states, levels and formation energy", "of": {"defect": "N on As's site"}, "series": ["Guests on As's site in AlAs (F-43m)", "N on As's site in different crystals"], "results": {"r²SCAN": {"method": {"name": "r²SCAN supercell at one k-point, searched from several starting structures in PBEsol, corrected for its size, and set against HSE06's band edges, with the energies of the states that are stable or nearly so from a larger supercell of 128 atoms", "program": "VASP 6.6.1 for the supercells and the alignment of the band edges, and our DFT code for the host's permittivities, gap in HSE06 and competing phases, with our own scripts for the search, the relaxations and the size correction", "known_error": "As it's run here, against 16 measured levels of s and p elements on a site (12 in Si or Ge), this method was 0.09 eV off on average, or 7% of the gap (34% at worst), where guessing mid-gap is 31% off. That passed our mark. It gave no value for 2 more. The tests of the method as it's run here weren't blind: the calculation, and our rules for which values count, were refined after results on those cases had been seen, though nothing was fitted to them. Formation energies were checked only for 8 interstitial 3d metals in Si, and were 0.43 eV (16%) from measured ones on average, and mostly too low.", "formation_energies": "They are VASP's, all raised by 0.12 eV, which is our DFT code's difference from it on single points at a charge of 0, each with its own elements. That is because VASP's PAW files here are lighter."}, "values": {"host_band_gap_in_HSE06_eV": 2.09, "stable_charges": [0], "transition_levels": [], "formation_energy_with_fermi_level_at_valence_band_top_eV": {"0": 2.26, "-1": 4.53, "-2": 7.18}, "formation_energy_with_fermi_level_in_mid_gap_eV": 2.26, "growth_for_these_energies": {"favours_the_defect": "most", "chemical_potentials_from_elements_at_0_K_eV": {"N": -3.26, "As": -1.25}, "in_equilibrium_with": ["solid AlN from the Materials Project"]}}, "bader_charges": {"method": "Bader's partition of r²SCAN's density in our DFT code, on VASP's structures and spins, in units of e. They are usually much smaller than formal charges.", "by_the_cell's_charge": {"0": {"guest": -2.44, "atom_that_it_replaces": -2.11, "nearest_neighbours": [{"element": "Al", "count": 4, "mean_charge": 2.15, "in_the_perfect_crystal": 2.11}]}}}, "second_code": {"method": "Our DFT code repeated the stable states in r²SCAN as single points on VASP's structures and spins, with its own PAW files and its own energies of the elements. It then searched each for a lower electronic state, with the spin free and the atoms held. The structures, the band edges, any change in a larger supercell and any hydrogen-like estimate are taken from the first calculation, so those aren't checked.", "formation_energy_from_the_elements_in_mid_gap": {"VASP_eV": 0.13, "dft_eV": 0.25, "difference_as_percent": 91.6}, "search_by_charge": {"0": "It found no state more than 0.05 eV lower."}}}, "HSE06": {"method": {"name": "HSE06 supercell at one k-point, with the atoms relaxed from where r²SCAN left them after a search in PBEsol, and corrected for its size, with r²SCAN's changes of energy in a larger supercell of 128 atoms", "program": "Our DFT code, after the semilocal runs in VASP 6.6.1, with our own scripts for the search, the relaxations and the size correction", "known_error": "As it's run here, against 18 measured levels of s and p elements on a site (13 in Si or Ge), this method was 0.08 eV off on average, or 9% of the gap (36% at worst), and mostly too high, where guessing mid-gap is 32% off. That passed our mark. The tests of the method as it's run here weren't blind: the calculation, and our rules for which values count, were refined after results on those cases had been seen, though nothing was fitted to them."}, "values": {"host_band_gap_eV": 2.09, "stable_charges": [0], "transition_levels": []}}, "DD-RSH-CAM": {"method": {"name": "DD-RSH-CAM supercell at one k-point, with the atoms relaxed from where r²SCAN left them after a search in PBEsol, and corrected for its size, with r²SCAN's changes of energy in a larger supercell of 128 atoms", "program": "Our DFT code, after the semilocal runs in VASP 6.6.1, with our own scripts for the search, the relaxations and the size correction", "known_error": "As it's run here, against 16 measured levels of s and p elements on a site (13 in Si or Ge), this method was 0.10 eV off on average, or 10% of the gap (42% at worst), and mostly too high, where guessing mid-gap is 31% off. That passed our mark. It gave no value for 2 more. The tests of the method as it's run here weren't blind: the calculation, and our rules for which values count, were refined after results on those cases had been seen, though nothing was fitted to them."}, "values": {"host_band_gap_eV": 2.23, "stable_charges": [0], "transition_levels": []}}}, "agreement": "The functionals r²SCAN, HSE06 and DD-RSH-CAM agree that this defect stays neutral, with no donor or acceptor level. These results aren't independent: the hybrids start from r²SCAN's structures and spins, or from each other's, and try no other charge, and r²SCAN takes HSE06's band edges.", "formation_energy_from_the_elements_in_mid_gap": {"about": "The guest comes from its element at 0 K, and any atom that it replaces returns to its own, so no compound limits their chemical potentials. The Fermi level is in the middle of HSE06's gap, and each method has its own lowest charge there. The elements have r²SCAN's structures and magnetic orders in each method, but for weak moments and moves worth under 0.05 eV, and any change that r²SCAN found in a larger supercell is added in each. Unless it's noted otherwise, the r²SCAN and rev-vdW-DF2 values are VASP's, shifted by our DFT code's difference from it on single points in r²SCAN. The HSE06 value comes from the same code and supercells as its levels, with no dispersion forces. The rev-vdW-DF2 value comes from single points in VASP on r²SCAN's structures and spins, at each charge within 0.5 eV of the lowest in r²SCAN. HSE06's and rev-vdW-DF2's formation energies haven't been checked against measurements.", "r²SCAN": {"program": "VASP, shifted towards our DFT code", "charge": 0, "energy_eV": 0.25}, "HSE06": {"program": "our DFT code", "charge": 0, "energy_eV": 0.47, "by_charge_with_fermi_level_at_valence_band_top_eV": {"0": 0.47}}, "rev-vdW-DF2": {"program": "VASP, shifted towards our DFT code", "charge": 0, "energy_eV": -0.24}, "agreement": {"on_the_sign": "they disagree", "spread_eV": 0.71, "spread_as_percent_of_the_mean_size": 222}}, "explaining_quantities": {"about": "These are for the first supercell, and the charges that came out stable, except those whose energy is only an estimate. Each functional relaxes from the last one's structure, and stops once it's predicted to gain under 8 meV more (16 in r²SCAN, after its first step), so distances may be a few hundredths of an Å off its own minimum, or still the last one's. One k-point can split bonds that should be equal, by as much as 6% for a soft centre in a narrow gap, and so a splitting of that size doesn't show a real distortion. A guest's move off its site may be false too. Orbitals are Kohn–Sham ones at the supercell's one k-point, which misses the band edges, and count from that functional's own valence-band top with no correction for the cell's charge, so they aren't transition levels. The nearest atoms needn't all be bonded.", "host_band_edges_on_r²SCAN's_structure_with_the_mean_potentials_aligned": {"r²SCAN": {"valence_band_top_eV": 0.0, "conduction_band_bottom_eV": 1.81}, "HSE06": {"valence_band_top_eV": -0.24, "conduction_band_bottom_eV": 1.85}}, "host_static_permittivity_in_r²SCAN_principal_values": [10.2, 10.2, 10.2], "r²SCAN": {"moments_and_shares": "within VASP's atomic spheres", "nearest_atoms_of_the_replaced_atom_Å": {"Al": [2.46, 2.46, 2.46, 2.46]}, "by_charge": {"0": {"no_atom_moved_in_this_functional": true, "nearest_atoms_Å": {"Al": [2.04, 2.05, 2.05, 2.05]}, "guest_off_its_site_Å": 0.0, "largest_move_of_a_host_atom_Å": 0.41, "the_cell's_moment_μB": 0, "highest_filled_orbital": {"eV": -0.01, "percent_on_the_guest": 1}, "lowest_empty_orbital": {"eV": 1.88, "percent_on_the_guest": 17}}}}, "HSE06": {"moments_and_shares": "Hirshfeld's and Voronoi's, in our DFT code", "nearest_atoms_of_the_replaced_atom_Å": {"Al": [2.46, 2.46, 2.46, 2.46]}, "by_charge": {"0": {"no_atom_moved_in_this_functional": true, "nearest_atoms_Å": {"Al": [2.04, 2.05, 2.05, 2.05]}, "guest_off_its_site_Å": 0.0, "largest_move_of_a_host_atom_Å": 0.41, "the_cell's_moment_μB": 0, "highest_filled_orbital": {"eV": -0.06, "percent_on_the_guest": 0}, "lowest_empty_orbital": {"eV": 2.23, "percent_on_the_guest": 10}}}}, "DD-RSH-CAM": {"moments_and_shares": "Hirshfeld's and Voronoi's, in our DFT code", "nearest_atoms_of_the_replaced_atom_Å": {"Al": [2.46, 2.46, 2.46, 2.46]}, "by_charge": {"0": {"no_atom_moved_in_this_functional": true, "nearest_atoms_Å": {"Al": [2.04, 2.05, 2.05, 2.05]}, "guest_off_its_site_Å": 0.0, "largest_move_of_a_host_atom_Å": 0.41, "the_cell's_moment_μB": 0, "highest_filled_orbital": {"eV": -0.06, "percent_on_the_guest": 0}, "lowest_empty_orbital": {"eV": 2.36, "percent_on_the_guest": 9}}}}}, "structure": {"host": {"relaxed_in": "r²SCAN", "relaxed_by": "our DFT code", "cell": {"a": 5.679}, "sites": [["Al", "4a", 0, 0, 0], ["As", "4c", 0.25, 0.25, 0.25]], "starting_structure": "a measured one from the Crystallography Open Database"}, "defect_in_r²SCAN": {"supercell_vectors_Å": [[-8.518, 0.0, 8.518], [0.0, 8.518, 8.518], [-8.518, 8.518, 0.0]], "the_16_nearest_atoms_from_the_guest_by_charge_Å": {"0": [["Al", 1.18, 1.18, -1.18], ["Al", -1.19, 1.17, 1.18], ["Al", -1.18, -1.19, -1.18], ["Al", 1.18, -1.19, 1.18], ["As", 2.77, -0.01, 2.77], ["As", 2.77, -2.77, 0.01], ["As", -0.01, -2.77, -2.77], ["As", 2.77, 2.77, -0.02], ["As", -0.02, 2.77, 2.77], ["As", -2.77, -0.02, -2.77], ["As", 0.01, -2.77, 2.77], ["As", -2.77, -2.77, -0.01], ["As", -2.78, 2.77, 0.02], ["As", 0.02, 2.78, -2.78], ["As", 2.78, 0.01, -2.78], ["As", -2.78, 0.01, 2.78]]}}}, "notes": {"on all the methods": ["Charges from +2 to −2 were calculated, in a supercell of 54 atoms whose images lie 12.0 Å apart. There, at one mean-value k-point, away from Γ, VASP relaxed 22 defect structures with PBEsol, and then, with r²SCAN, the best at each charge that the defect held. A relaxation stops, often at its first step in the second functional, once it is predicted to gain under 4 meV more in the first or 8 meV in the second (16 after its first step), and that gain is counted. One that runs out of steps may have up to 50 meV left. The size correction (after Kumagai and Oba) uses a static permittivity of 10.3. Of the structures in PBEsol, 8 began from random distortions, at charges of 0 and −1. Where PBEsol left other forms near the best there, the lowest few were relaxed in r²SCAN too. That stage found no clearly lower state that is counted.", "At a charge of 0, it has 4 Al at 2.05 Å, where As had 4 Al at 2.46 Å.", "An electron that might trap itself beside it wasn't sought.", "Only the nearest neighbours are listed, so longer bonds may be left out.", "Every value leaves out spin–orbit coupling, which in r²SCAN narrows the host's gap by 0.09 eV (5%).", "The host was relaxed with its symmetry kept. On a coarser k-mesh that both codes took, VASP's gap with the supercell's PAW files differs from our DFT code's in HSE06 by +0.011 eV (+0.5%), and in DD-RSH-CAM by +0.055 eV (+2.5%). The conduction-band bottom is set by our DFT code's gap, so depths below it from VASP's cells would change by as much against VASP's own.", "DD-RSH-CAM's share of exact exchange comes from the electronic permittivity in r²SCAN, and wasn't made self-consistent. Fitted to the screening in the random-phase approximation on r²SCAN's bands, its inverse range is 1.19 Å⁻¹.", "The search can still miss a lower structure. In 91 settled defects of a random sample, twelve further random starting structures at each charge that they held lowered the least energy at some Fermi level by over 0.1 eV in 11, in r²SCAN's first supercell. The median of those falls was 0.4 eV (17% of the gap), and the largest 1.9 eV. Counting unstable charges too, 27 of 424 states fell by over 0.1 eV. This record's values include no such further random structures.", "To scale any error here, 0.1 eV is 4.8% of this crystal's gap in HSE06. The tests and other runs of ours that the methods' notes cite mostly used earlier builds of the programs."], "on r²SCAN": ["Aligned by the mean electrostatic potential, HSE06's valence-band top lies 0.24 eV below r²SCAN's, and its conduction-band bottom 0.05 eV above r²SCAN's, whose gap is 1.81 eV with the supercell's settings. Unless it is said below, a deep level stays put while those edges move, so its depth changes by that edge's shift.", "With r²SCAN, VASP also relaxed the states that are stable or nearly so in a larger supercell, of 128 atoms whose images lie 16.1 Å apart, and corrected them likewise. That changed their energies by −0.23 eV at 0 and −0.17 eV at −1. The results include those changes, while the structures are the first cell's. Any other charge takes the change of the nearest one that was repeated. Counting from the valence-band top, the first cell alone gave no level in the gap. A still larger cell might move the formation energy by up to as much again, either way.", "The defect is neutral at every Fermi level, with no level in the gap. No negative state was found to be stable in the gap (though the crossing (0/−1) lies only 0.18 eV inside the conduction band).", "N₂ is taken as no richer than at 1000 K and 1 bar, and all else is at 0 K.", "The chemical potentials rest on energies at 0 K in r²SCAN, by our DFT code, of the elements, the host and any competing phases, each relaxed within its symmetry and searched for lower magnetic states in small cells. Those phases were picked from lists of known and predicted crystals by earlier calculations and learned potentials' estimates, so one may have been missed. Unmeasured cells that seem to be only the host with a little of the guest weren't counted.", "The formation energy depends only on the difference between the two chemical potentials, and other pairs may give the same."], "on HSE06": ["Our DFT code then relaxed the perfect cell and three of the defect's structures in HSE06, on the same lattice. The perfect cell's atoms hardly moved. The valence-band top is the perfect cell's highest level, moved by HSE06's step from its k-point to the true top, and the gap of 2.1 eV is HSE06's by our DFT code.", "At each structure's end our DFT code searched for a lower electronic state, with the net spin free. The atoms were held in that search, so it can miss a state that is lower only once they have moved. For the states that count it found none more than 0.03 eV lower.", "With r²SCAN, VASP also relaxed the states that are stable or nearly so in a larger supercell, of 128 atoms whose images lie 16.1 Å apart, and corrected them likewise. That changed their energies by −0.23 eV at 0 and −0.17 eV at −1. HSE06 wasn't run in that cell, and its energies at those charges are given the same changes. Any other charge takes the change of the nearest one that was repeated.", "The defect is neutral at every Fermi level, with no level found in the gap. No positive state was found to be stable in the gap. No negative state was found to be stable in the gap (though the crossing (0/−1) lies only 0.16 eV inside the conduction band).", "Counting from the valence-band top, the study from r²SCAN's energies, in the same gap, has no level in the gap.", "The defect's own relaxation in HSE06 gained 0.00 eV at 0, 0.01 eV at −1 and 0.01 eV at −2."], "on DD-RSH-CAM": ["Our DFT code then relaxed the perfect cell and three of the defect's structures in DD-RSH-CAM, on the same lattice. The perfect cell's atoms hardly moved. The valence-band top is the perfect cell's highest level, moved by DD-RSH-CAM's step from its k-point to the true top, and the gap of 2.2 eV is DD-RSH-CAM's by our DFT code. DD-RSH-CAM's share of exact exchange falls from 100% at short range to 12% at long range, which is the inverse of the crystal's electronic permittivity, and is half way between at 0.4 Å.", "At each structure's end our DFT code searched for a lower electronic state, with the net spin free. The atoms were held in that search, so it can miss a state that is lower only once they have moved. For the states that count it found none more than 0.03 eV lower.", "With r²SCAN, VASP also relaxed the states that are stable or nearly so in a larger supercell, of 128 atoms whose images lie 16.1 Å apart, and corrected them likewise. That changed their energies by −0.23 eV at 0 and −0.17 eV at −1. DD-RSH-CAM wasn't run in that cell, and its energies at those charges are given the same changes. Any other charge takes the change of the nearest one that was repeated.", "The defect is neutral at every Fermi level, with no level found in the gap. No positive state was found to be stable in the gap. No negative state was found to be stable in the gap (though the crossing (0/−1) lies only 0.02 eV inside the conduction band).", "Counting from the valence-band top, the study from r²SCAN's energies, in HSE06's gap of 2.1 eV, has no level in the gap.", "The defect's own relaxation in DD-RSH-CAM gained 0.00 eV at 0, 0.01 eV at −1 and 0.02 eV at −2."]}, "run_times": ["HSE06 single point, with a search for lower states, in our DFT code (54 atoms): 495 s on 8 vCPUs (AMD EPYC).", "HSE06 relaxation, with a search for lower states, in our DFT code, 4 runs (54 atoms): 156 to 1,159 s each on 8 vCPUs (AMD EPYC, Intel Xeon).", "HSE06 band edges of the host in our DFT code (2 atoms): 24 s on 16 vCPUs (Intel Xeon).", "DD-RSH-CAM single point, with a search for lower states, in our DFT code (54 atoms): 322 s on 8 vCPUs (AMD EPYC).", "DD-RSH-CAM relaxation, with a search for lower states, in our DFT code, 4 runs (54 atoms): 162 to 1,522 s each on 8 vCPUs (AMD EPYC, Intel Xeon).", "DD-RSH-CAM band edges of the host in our DFT code (2 atoms): 10 s on 16 vCPUs (AMD EPYC).", "HSE06 single point of a reference in our DFT code, 2 runs (2 atoms): 8 to 65 s each on 8 vCPUs (AMD EPYC).", "r²SCAN single point, with a search for lower states, in our DFT code, 2 runs (54 atoms): 43 to 51 s each on 8 vCPUs (AMD EPYC).", "r²SCAN single point of a reference in our DFT code, 2 runs (2 atoms): 3 to 7 s each on 8 vCPUs (AMD EPYC)."]}